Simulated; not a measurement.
{"formula": "MgZr4S8", "space_group": "C2/m", "property": "orbital make-up of the electronic states", "method": {"name": "r²SCAN, with Löwdin's projections of the states", "program": "our DFT code", "known_error": "In our tests on 61 crystals, our DFT code and VASP agreed within 0.05 eV on a centre and 1 point on a share nine times in ten, but another choice of orbitals often changes a share by 10 to 60% of itself, and typically moves a centre by 0.1 eV, or by 0.3 for an early metal's d and 0.7 for a metal's p."}, "notes": ["Our DFT code projects the states on free atoms' orbitals, made orthogonal by Löwdin's method, and our own script averages over energy, so counts and shares are approximate.", "A shell's centre is the mean energy of the middle 80% of its filled states, over all its element's atoms, and its marks are the means around their 10% and 90% points. Its count includes its share of the bonds, so a formally empty shell has one too.", "Energies are from the Fermi level, and states are counted down to −17 eV. A shell may have gaps between its marks, so its centre is a mean and needn't be a level. Weight in a distant band can pull a mark far out, and the centre too.", "Densities of states are of both spins, and are converged to about 5%, except beside narrow peaks and in dips. Those at the Fermi level are averaged over about 0.1 eV, so beside a steep edge they take in its tail.", "The rest of the states lies in shells that aren't named, such as most elements' outer s, or in no orbital, as between the atoms. Most metals' empty p shells aren't projected on, so their neighbours' counts and shares take in part of that weight."], "structure": {"cell": {"a": 12.571, "b": 7.282, "c": 8.795, "beta": 134.94}, "sites": [["Mg", "2a", 0, 0, 0], ["Zr", "4h", 0, 0.2568, 0.5], ["Zr", "4i", 0.265, 0, 0.5256], ["S", "4i", 0.0277, 0, 0.7319], ["S", "4i", 0.4573, 0, 0.2517], ["S", "8j", 0.2112, 0.2409, 0.2547]], "relaxed_in": "r²SCAN", "starting_structure": "a calculated one from the Alexandria database"}, "values": {"filled_shells": {"Zr 4d": {"electrons_per_atom": 2.7, "centre_eV": null, "lower_mark_eV": null, "upper_mark_eV": -0.8}, "S 3p": {"electrons_per_atom": 4.7, "centre_eV": -4.02, "lower_mark_eV": -5.6, "upper_mark_eV": -2.6}}, "states_at_the_fermi_level_per_eV_per_atom": 0.39, "mean_states_per_eV_per_atom_in_ranges_from_the_fermi_level": {"−1.5 to 0 eV": 0.1, "−0.3 to 0 eV": 0.37, "0 to 0.3 eV": 0.43, "0 to 1.5 eV": 0.53}, "shares_at_the_fermi_level_percent": {"Zr 4d": 75, "S 3p": 18, "the rest": 7}, "states_at_the_fermi_level_per_eV_per_atom_of_its_element": {"Zr 4d": 0.94, "S 3p": 0.11}}, "ground_state": {"method": "r²SCAN", "program": "our DFT code", "energy_above_hull_meV_per_atom": 19, "magnetic_order": "none"}, "notes_on_the_results": {"notes": ["Part of Zr 4d lies far down, among the s bands, which pull its lower mark down to −10.8 eV, and can pull its centre too, which comes out at −4.40 eV, so neither is given as a value.", "Within 1.5 eV of the Fermi level the density of states, per eV and atom and averaged over about 0.1 eV, is highest (0.74) at +0.55 eV. Unaveraged, it is under 0.002, as in a gap or a very light band, from about −1.78 to −0.58 eV."]}, "run_times": {"this_property": ["Our DFT code, r²SCAN single point with density of states (13 atoms, 7×7×7 k-mesh, 12×12×12 k-mesh for the density of states): 60 s on 16 vCPUs (AMD EPYC)."]}}